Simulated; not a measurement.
{"formula": "ZrV2", "space_group": "Fd-3m", "property": "sound speeds, the Debye temperature, and rough estimates of the thermal conductivity", "method": {"name": "Christoffel's equation for sound, starting from the crystal as relaxed in PBE+D3", "program": "dft", "run_in": "PBE+D3", "by_quantity": ["Debye temperature, longitudinal speed of sound, transverse speed of sound: PBE+D3, from the elastic constants"], "in_general": "The elastic constants, from strained cells in the ground state's own method, give the speeds and the Debye temperature. Cahill's model gives the conductivity of a glass, and Slack's formula a rough one for the crystal, with no scattering calculated and the anharmonicity guessed from Poisson's ratio. In our test on 51 measured crystals, with r²SCAN's elastic constants, Slack's was typically off by a factor of 2.6, either way. The ground state's own program gives the stresses. Our own scripts fit the elastic constants to them, and apply the published formulas."}, "structure": {"origin_choice": 2, "cell": {"a": 7.243}, "sites": [["Zr", "8a", 0.125, 0.125, 0.125], ["V", "16d", 0.5, 0.5, 0.5]], "relaxed_in": "PBE+D3", "starting_structure": "a measured one from the Crystallography Open Database"}, "values": {"longitudinal_sound_speed_of_a_polycrystal_in_km/s": 5.06, "shear_sound_speed_of_a_polycrystal_in_km/s": 1.5, "Debye_mean_of_the_sound_speeds_in_km/s": 1.71, "highest_sound_speed_in_any_direction_in_km/s": 5.17, "lowest_sound_speed_in_any_direction_in_km/s": 1.35, "acoustic_impedance_of_a_polycrystal_in_MRayl": 34.2, "Debye_temperature_from_the_elastic_constants_in_K": 202, "least_lattice_thermal_conductivity_at_300_K_by_Cahill's_model_in_W/(m_K)": 0.64, "lattice_thermal_conductivity_at_300_K_by_Slack's_formula_in_W/(m_K)": null}, "notes_on_the_results": {"notes": ["Sound, from the elastic constants by the DFT code's PBE+D3: in a polycrystal 5.06 km/s lengthwise and 1.50 in shear, from a bulk modulus of 152 GPa, a shear modulus of 15.3 GPa and a density of 6.75 g/cm³. Its acoustic impedance is 34.2 MRayl.", "The three waves' speeds in km/s are 5.17, 1.35 and 1.35 along a. Over all directions they range from 1.35 to 5.17.", "Debye temperature: 202 K, from a mean speed of 1.71 km/s, which is over the single crystal's directions and weights the slowest waves most.", "Cahill's model gives 0.64 W/(m K) at 300 K for the conductivity that its lattice would have as a glass, which is roughly the least that it could have.", "In PBE+D3 it is a metal, whose electrons carry and scatter heat, so Slack's estimate is left out."]}, "run_times": {"this_calculation": ["PBE+D3 relaxation in a fixed cell for the elastic constants, 2 runs (6 atoms, 13×13×13 k-mesh, 3 steps): 10 to 15 s each on 16 vCPUs (AMD EPYC)."]}}